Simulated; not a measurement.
{"formula": "Rb2BaSnTe4", "space_group": "I-42m", "property": "electric field gradients and quadrupole couplings", "method": {"name": "r²SCAN+rVV10", "program": "dft", "known_error": "In our tests on 74 crystals, 83 quadrupole couplings of various elements lay typically 10% from the measured ones, and within 25% four times in five, though small ones can be far off."}, "notes": ["The gradients are for atoms at rest. Vzz is the tensor's principal value of largest size. A coupling is the size of eQVzz/h, for the isotope's tabulated quadrupole moment Q (Stone, IAEA, INDC(NDS)-0833, 2021).", "Spin–orbit coupling is left out, which can move the gradients at and beside Sn and Te. In our tests it moved some heavy elements' by next to nothing, and Bi's in Bi₂Se₃ by over half.", "The remaining notes are on the crystal's structure and ground state.", "The gap in r²SCAN+rVV10 is typically 20 to 30% too narrow, by our tests.", "With spin–orbit coupling a gap in r²SCAN+rVV10 is usually too narrow, so it needn't be nearer the real one than the gap without."], "values": {"sites": {"Rb": {"Vzz_1e21_V_per_m2": -4.25, "asymmetry": 0.13, "Vzz_axis": "at right angles to c", "isotope": "87Rb", "quadrupole_coupling_size_MHz": 13.7, "highest_NQR_line_MHz": 6.88}, "Ba": {"Vzz_1e21_V_per_m2": -9.7, "asymmetry": 0.0, "isotope": "137Ba", "quadrupole_coupling_size_MHz": 55.4, "highest_NQR_line_MHz": 27.7}, "Sn": {"Vzz_1e21_V_per_m2": 0.036, "asymmetry": 0.0}, "Te": {"Vzz_1e21_V_per_m2": 55.2, "asymmetry": 0.14}}}, "structure": {"cell": {"a": 8.662, "c": 8.339}, "sites": [["Rb", "4c", 0, 0.5, 0], ["Ba", "2a", 0, 0, 0], ["Sn", "2b", 0, 0, 0.5], ["Te", "8i", 0.1858, 0.1858, 0.3053]], "relaxed_in": "r²SCAN+rVV10", "starting_structure": "a calculated one, made by putting other elements into a structure from the Materials Project or the Crystallography Open Database and relaxing it with the learned potential PET-OMat"}, "ground_state": {"method": "r²SCAN+rVV10", "program": "dft", "energy_above_hull_meV_per_atom": 12, "magnetic_order": "none"}, "notes_on_the_results": {"notes": ["Among the atoms of Rb, Vzz lies along 2 different directions."]}, "run_times": {"this_property": ["r²SCAN+rVV10 single point with electric field gradients (8 atoms, 5×5×5 k-mesh): 32 s on 4 vCPUs (Intel Xeon)."]}}